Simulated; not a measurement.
{"formula": "Ca5Al9", "space_group": "R-3m", "property": "relaxed structure and formation energy", "method": {"name": "r²SCAN", "program": "dft", "known_error": "On alloys and other crystals with few anions or none in our tests, it missed measured formation enthalpies by 0.05 eV per atom and volumes by 1.5% on average. Its competing phases and elements may have used any of our builds. Put on one zero, their energies agreed within 0.13 meV per atom in nine of ten, but about one magnetic run in fifty ended in another state."}, "notes": ["A learned potential took the relaxation's first steps, and DFT finished it. No distortion of lower symmetry was looked for, except any that an order of spins or orbitals brings, so the crystal may be unstable against one.", "The hull is built from a list of measured and predicted phases of these elements, in the same method. Most of those were relaxed by a learned potential and then loosely by DFT, which in a few left the potential's cell as it was.", "The states at the Fermi level are averaged over about 0.1 eV.", "A label such as Ca1 counts that element's sites, in the structure's order.", "The formation energy is relative to fcc Ca and fcc Al.", "Our list of phases has no other structure of this formula, so none was compared."], "values": {"formation_energy_eV_per_atom": -0.341, "energy_above_hull_meV_per_atom": 11, "cohesive_energy_eV_per_atom": 3.39, "band_gap_eV": 0.0, "states_at_fermi_level_per_eV_per_atom": 0.45, "unenhanced_sommerfeld_coefficient_mJ_per_K2_per_mol_of_atoms": 1.06, "density_g_per_cm3": 2.34, "volume_Å3_per_atom": 22.51, "magnetic_order": "none", "dimensions_of_bonding": 3, "is_polar": false, "nearest_neighbours_Å": {"Al–Al": 2.69, "Ca–Al": 3.08}, "neighbours": {"Ca1": "12 Al (6 at 3.52 and 6 at 3.81 Å) and 6 Ca at 3.69 Å", "Ca2": "12 Al (3 at 3.27, 6 at 3.29 and 3 at 3.30 Å) and 4 Ca (1 at 3.42 and 3 at 3.45 Å)", "Ca3": "10 Al (1 at 3.08, 3 at 3.27 and 6 at 3.30 Å) and 4 Ca (1 at 3.42 and 3 at 3.69 Å)", "Al1": "6 Al at 2.82 Å and 6 Ca at 3.30 Å [icosahedron]", "Al2": "3 Al at 2.69 Å and 7 Ca (1 at 3.08, 3 at 3.27 and 3 at 3.52 Å)", "Al3": "6 Al at 2.69 to 2.87 Å and 6 Ca (5 at 3.27 to 3.30 and 1 at 3.81 Å) [icosahedron]"}, "lowest_mixture_of_other_formulas": [{"formula": "CaAl2", "space_group": "Fd-3m", "share_of_atoms": 0.786, "formation_energy_eV_per_atom": -0.363, "structure_is_from": "the Materials Project"}, {"formula": "Ca4Al5", "space_group": "P6_3/mmc", "share_of_atoms": 0.214, "formation_energy_eV_per_atom": -0.315, "structure_is_by_analogy": true}], "energy_above_that_mixture_meV_per_atom": 11}, "structure": {"cell": {"a": 5.631, "c": 34.425}, "sites": [["Ca", "3a", 0, 0, 0], ["Ca", "6c", 0, 0, 0.1835], ["Ca", "6c", 0, 0, 0.2829], ["Al", "3b", 0, 0, 0.5], ["Al", "6c", 0, 0, 0.3723], ["Al", "18h", 0.1632, 0.8368, 0.1004]], "relaxed_in": "r²SCAN", "before_relaxation": {"source": "a calculated one, made by putting other elements into a structure from the Materials Project or the Crystallography Open Database and relaxing it with the learned potential PET-OMat", "space_group": "R-3m", "cell": {"a": 5.665, "c": 34.373}, "sites": [["Ca", "3a", 0, 0, 0], ["Ca", "6c", 0, 0, 0.183], ["Ca", "6c", 0, 0, 0.2819], ["Al", "3b", 0, 0, 0.5], ["Al", "6c", 0, 0, 0.3722], ["Al", "18h", 0.1633, 0.8367, 0.1002]]}}, "notes_on_the_results": {"notes": ["The relaxed crystal is itself among the listed phases, one built by analogy with a form of Sr₅Al₉.", "No moments survive from a start with parallel spins."]}, "run_times": {"relaxation_and_ground_state": ["The learned potential PET-MAD, first guess at the structure, which DFT may not use (14 atoms): 10 s on 4 vCPUs (Intel Xeon).", "r²SCAN single point, 4 runs (14 atoms): from 5 s (100 k-points, light settings) to 22 s (32 k-points, spin-polarised) on 4 vCPUs (Intel Xeon), summing to 53 s.", "r²SCAN relaxation (14 atoms, 196 k-points, 4 steps): 16 s on 4 vCPUs (Intel Xeon 6975P-C).", "r²SCAN single point with band energies (14 atoms, 196 k-points, bands at 94 k-points): 8 s on 16 vCPUs (AMD EPYC).", "Together these used 7.4 vCPU-minutes."]}}